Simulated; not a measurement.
{"fragment": "CH3CH2I", "formula": "C2H5I", "covered_by": "acac*, 3 in the cell, or 1.9 a nm²", "abbreviations": {"acac": "acetylacetonate, C5H7O2"}, "face": "Rh(111)", "about": "Part of a network of reactions for the thermal atomic layer deposition of Rh on itself. The slab was cut from the crystal at rev-vdW-DF2's lattice (a = 3.811 Å), and is 6.6 Å thick, with its lowest 50% of atoms held. In rev-vdW-DF2's tests of this slab with Cl, CO and an adatom, a finer k-mesh than the energies' moved an energy of adsorption by up to 0.01 eV (0.6%), a wider cell (where the site was the same) by 0.04 eV (2.1%), and more held layers by 0.06 eV (3.0%), where the percentages are of those energies' mean size. The clean slab has no moment in rev-vdW-DF2, but r²SCAN+rVV10 has a magnetic state that is 3 meV an atom lower, which isn't used.", "method": "Plane-wave PAW DFT in our DFT code. rev-vdW-DF2 made the structures and vibrations, from starts that learned potentials proposed, and r²SCAN+rVV10, optB88-vdW and RPBE are single points on those structures. optB88-vdW is close kin to rev-vdW-DF2, so their agreement shows little. RPBE has no dispersion, so it binds large fragments too weakly, to the slab and to each other. A star marks what is adsorbed. Energies are electronic, with no zero-point energy unless they say so. PET-MAD ran with D3 dispersion. The slab is Rh100, with its lowest 50 atoms held, in a cell of 1.57 nm² by 25 Å, with a dipole correction. Its k-mesh is 2×2 shifted for structures and 3×3 for energies, which are extrapolated from a Gaussian smearing of 0.2 eV. Each energy had a search for lower electronic states. rev-vdW-DF2's also tested for a magnet, and the other methods have spin only where it found one. In a bond or a structure the slab's atoms are marked (s) and the layer's (l), and z is from the slab's highest atom under the layer alone. Atoms count as bonded within 1.22 times the sum of their covalent radii plus 0.1 Å, and hollows of different stacking aren't told apart. Wavenumbers are with the slab held still, so by the reduced mass the stretch of a bond to one of its atoms is too low, by up to about half where that atom is much the lighter. The layer is held still too, so the stretch of a heavy atom's bond to one of its light atoms can be several times too low. The layer's copies are spectators, and whatever the equation names is added to them. Every structure has that same count, which stay whole on the slab but are arranged anew, and its energy is taken against the layer alone, as its own search arranged it, which needn't be the lowest way. What is added can squeeze the spectators into the rest of a small cell, which can cost more than on a wide face at this coverage. Only a metal atom that is added, bare or in a complex, may bond to spectators, and not if one of its ligands is their like. Any other bond to one counts as another species, and so as another step. Whether such a layer would form, or last at a process's temperature, isn't tested here.", "the_layer_alone_in_rev-vdW-DF2": {"copies_by_their_bonds": {"C to 1 Rh (×3); O to 1 Rh; O to 2 Rh": 3}}, "known_errors": ["Against 9 binding energies of H, O and small molecules on Ru, Rh and Ir, derived from measurements, the mean absolute error was 0.33 eV (29% of the mean size) in rev-vdW-DF2, 0.49 (43%) in r²SCAN+rVV10, 0.33 (29%) in optB88-vdW and 0.29 (25%) in RPBE. In rev-vdW-DF2, all of them were too strong. RPBE's error is mostly that of NH₃ and two alkanes, which it binds too weakly or not at all. In rev-vdW-DF2, 7 differences between them of over 0.2 eV (0.61 on average) were 25% off, and 100% had the right sign. So rev-vdW-DF2 missed our pass mark (0.2 eV and 25%, with differences under 50% off and 85% right in sign). Trends between faces are barely tested. No measured case had a halogen, a precursor or a large ligand, or was on Mo or a compound.", "That check is of clean faces. Among spectators only two values were checked, water's binding among O on Ru and CO's barrier to burning among O on Rh (with 0.44 of a layer, against the measured 0.5), and the mean absolute error was 0.18 eV (20% of the mean size) in rev-vdW-DF2, 0.33 (37%) in r²SCAN+rVV10, 0.18 (21%) in optB88-vdW and 0.27 (30%) in RPBE. These are too few for a pass.", "A lower arrangement may exist. A fragment that is no step's reactant has seldom had such a start.", "Of 161 random states and tops on covered faces, a search twice as long from another seed found one lower by over 0.1 eV for 29 (18%), by 1.12 eV at most, and only a higher one for 25. It found one for 1 of the 2 that had none.", "In 14 random cases with no spin in the narrower cells, VASP's r²SCAN+rVV10 gave the saddles' heights over their two ends within 0.008 eV of this program's on average (1.0% of their mean size), and 0.04 eV at worst."], "search": "The learned potential PET-MAD relaxed 73 starts, and then 32 changes to the lowest. Another learned potential relaxed the lowest again. DFT relaxed 4 of the proposed structures.", "reaction": "CH3CH2I(g) → CH3CH2I*", "its_energy_eV": {"covered": {"rev-vdW-DF2": -1.14, "r²SCAN+rVV10": -1.34, "optB88-vdW": -1.23, "RPBE": 0.22, "range": "1.56 eV, 159% of their mean size (0.20 eV without RPBE)", "signs": "differ, but only by RPBE's"}, "clean": {"rev-vdW-DF2": -1.34, "r²SCAN+rVV10": -1.57, "optB88-vdW": -1.32, "RPBE": -0.32}}, "rise_from_the_clean_face_eV": {"rev-vdW-DF2": 0.2, "r²SCAN+rVV10": 0.22, "optB88-vdW": 0.09, "RPBE": 0.54, "range": "0.45 eV, 171% of their mean size (0.13 eV without RPBE)", "signs": "agree"}, "in_rev-vdW-DF2": {"bonded": "I to 1 Rh", "bonded_on_the_clean_face": "I to 3 Rh", "bonds_to_the_slab_Å": {"I8–Rh(s)": [2.62]}, "own_bonds_Å": {"C1–H2": 1.1, "C1–H3": 1.1, "C1–H4": 1.1, "C1–C5": 1.5, "C5–H6": 1.1, "C5–H7": 1.1, "C5–I8": 2.24}, "bader_charge_e": 0.18, "bader_charges_e": {"C1": 0.03, "H2": -0.0, "H3": 0.04, "H4": 0.02, "C5": -0.13, "H6": 0.03, "H7": 0.05, "I8": 0.15}, "work_function_eV": {"the_layer_alone": 4.37, "with_it": 4.07}, "wavenumbers_cm-1": "31 37 59 87 100 111 234 257 411 715 923 940 1034 1147 1204 1357 1402 1412 1425 2905 2956 2964 3005 3041", "to_the_nearest_spectators_Å": ["H3–O(l) 2.74", "I8–H(l) 3.21", "I8–H(l) 3.30"], "structure_Å": "C1 0.00 0.00 3.47; H2 0.50 -0.66 4.19; H3 0.13 1.05 3.79; H4 0.51 -0.08 2.49; C5 -1.47 -0.30 3.34; H6 -2.01 -0.35 4.29; H7 -1.99 0.35 2.62; I8 -1.83 -2.32 2.44; Rh(s) -2.25 -1.88 -0.11; O(l) 0.29 3.04 1.91; H(l) -4.99 -1.76 2.55; H(l) 0.57 -4.57 2.40"}, "notes": ["Some of the clean face's values are from a cell of another width."], "run_times": ["a search for a fragment's layers with the learned potential PET-MAD (226 atoms): 5,466 s on 16 vCPUs (AMD EPYC).", "anneals by molecular dynamics, and relaxations with a learned potential, and not DFT (142 atoms): 129 s on one shared H100.", "relaxations with a learned potential, and not DFT, 2 runs (142 to 150 atoms): 1 to 2 s each on one shared H100.", "rev-vdW-DF2 relaxation of a slab in our DFT code, 8 runs (142 to 150 atoms): 173 to 772 s each on 16 vCPUs (AMD EPYC, Intel Xeon).", "a run of our DFT code that needed more memory (142 atoms): 953 s on 16 vCPUs (AMD EPYC).", "rev-vdW-DF2 single point on a slab in our DFT code, with a search for lower electronic states (142 atoms): 484 s on 32 vCPUs (AMD EPYC).", "a search for a fragment's poses with the learned potential PET-MAD (108 atoms): 525 s on 16 vCPUs (Intel Xeon).", "a search for a fragment's poses among spectators with the learned potential PET-MAD (150 atoms): 650 s on 16 vCPUs (Intel Xeon).", "rev-vdW-DF2 single point on a slab in our DFT code, with a search for lower electronic states, 4 runs (142 to 150 atoms): 87 to 2,499 s each on 16 vCPUs (AMD EPYC, Intel Xeon).", "r²SCAN+rVV10 single point on a slab in our DFT code, with a search for lower electronic states, 2 runs (142 to 150 atoms): 516 to 579 s each on 16 vCPUs (AMD EPYC, Intel Xeon).", "optB88-vdW single point on a slab in our DFT code, with a search for lower electronic states, 2 runs (142 to 150 atoms): 153 to 190 s each on 16 vCPUs (AMD EPYC, Intel Xeon).", "RPBE single point on a slab in our DFT code, with a search for lower electronic states, 2 runs (142 to 150 atoms): 143 to 202 s each on 16 vCPUs (AMD EPYC, Intel Xeon).", "rev-vdW-DF2 force constants of an adsorbate by finite differences in our DFT code, 2 runs (150 atoms): 861 to 2,760 s each on 16 vCPUs (AMD EPYC, Intel Xeon)."]}